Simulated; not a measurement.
{"formula": "Eu3Ga2", "space_group": "C2/c", "property": "plasma frequency and Fermi velocity", "method": {"name": "r²SCAN", "program": "The DFT code and BoltzTraP2 26.3.1", "known_error": "In our tests on 28 metals, its plasma frequencies missed the measured ones by 13% in the median and were mostly too high, most of all in the magnets Fe and FeSn, at 1.7 and 2.6 times the measured."}, "notes": ["BoltzTraP2 interpolated the bands from 1562 irreducible k-points. The sums over the Fermi surface are at 300 K, without spin–orbit coupling, averaged over magnetic domains. The plasma frequency is Drude's, unscreened. All electrons are taken to have one mean free path λ, which isn't calculated. Correlations that make electrons heavier are left out.", "These are the figures of the magnetic order that is given, and can change much with that order.", "The remaining notes are on the crystal's structure and ground state.", "r²SCAN puts Eu's filled 4f levels too high, which narrows the gap of a compound of divalent Eu or closes it, and its volume can be 5% too small.", "r²SCAN can choose the wrong magnetic order in a metal."], "caution": "The crystal's structure or ground state is in some doubt; see the notes after the results.", "structure": {"cell": {"a": 8.487, "b": 8.438, "c": 8.414, "beta": 109.12}, "sites": [["Eu", "4e", 0, 0.1713, 0.25], ["Eu", "8f", 0.1981, 0.4619, 0.9656], ["Ga", "8f", 0.0944, 0.2062, 0.6607]], "relaxed_in": "r²SCAN", "starting_structure": "a measured one from the Crystallography Open Database"}, "values": {"plasma_frequency_eV": 1.35, "rms_fermi_velocity_1e5_m_per_s": 1.54, "resistivity_times_mean_free_path_1e-16_ohm_m2": 44.5, "lowest_plasma_frequency_eV": 1.23, "highest_plasma_frequency_eV": 1.56, "resistivity_times_mean_free_path_along_best_axis_1e-16_ohm_m2": 33.6, "resistivity_times_mean_free_path_along_worst_axis_1e-16_ohm_m2": 54.1}, "ground_state": {"method": "r²SCAN", "program": "dft", "energy_above_hull_meV_per_atom": 0, "magnetic_order": "antiferromagnetic"}, "notes_on_the_results": {"notes": ["The plasma frequency is 1.56 eV at 14° from [10−1], 1.24 at 13° from [101] and 1.23 along b, with a root mean square of 1.35. On their own k-mesh, these sums have 0.85 states per eV and atom at the Fermi level.", "The resistivity times λ is 33.6 × 10⁻¹⁶ Ω m² at 17° from c, 52.3 along b and 54.1 at 17° from the normal to the bc plane, with a harmonic mean of 44.5.", "The remaining notes are on the crystal's structure and ground state.", "Its volume ends 6% smaller than in the measured structure from which it began, which is beyond the usual error.", "Learned potentials relaxed some other structures of this formula and put them higher, and DFT didn't calculate them, so one may still be lower.", "In its magnetic order, a distortion strains the crystal by up to 0.5% and shifts atoms by up to 0.02 Å, which is averaged out in the structure that is given."]}, "run_times": {"this_property": ["r²SCAN single point with band energies, 12 runs (20 atoms, 144 k-points, spin-polarised): from 94 s (bands at 71 k-points) to 3.7 min (bands at 313 k-points) on 16 vCPUs (AMD EPYC), summing to 40 min.", "BoltzTraP2, band interpolation and Boltzmann transport, 4 runs (20 atoms, 72 bands): from 9 s (211 irreducible k-points) to 24 s (1,562 irreducible k-points) on 4 vCPUs (AMD EPYC), summing to 54 s.", "Together these used 11 vCPU-hours."]}}